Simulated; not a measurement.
{"series": "recombinative desorption, as the site changes (reaction: H* + H* → H₂(g); crystal: Si; face: (001)-2×1; cover of the other sites: none; a guest atom: with one Ge atom just under the site)", "what_changes": "the site", "about": "These values are gathered from the members' own records, and the series may have further members that aren't given here. A pair of members is compared in the methods that have both. The methods disagree on it if two put it in opposite orders, each by more than any stated margin, and it's otherwise too close to tell if one is within that margin. Signs are counted likewise. A percentage is null where the mean size is within the margin. Agreement between methods doesn't show that they're right.", "quantities": [{"quantity": "the barrier from the lowest earlier minimum on the surface to the saddle, in eV", "methods_and_checks": ["Plane-wave PAW DFT on slabs in the DFT code, with no zero-point terms. A learned potential proposed the structures, r²SCAN+rVV10 converged them, and any other method is a single point on those. This sort of step missed our check against measurements. Against 6 measured barriers to the desorption of H₂ from Si, Ge and diamond, and of HCl and HBr from Ge, with zero-point terms added and the lowest of our mechanisms for each, r²SCAN+rVV10 was off by 0.33 eV on average (15% of their mean size), and too high in 4. On the same structures the error was 0.34 eV (15%) in HSE06-D3(BJ), 0.43 eV (19%) in rev-vdW-DF2, 0.49 eV (21%) in RPBE. Of 8 differences over 0.3 eV between those cases, r²SCAN+rVV10 had the right sign in 8, and was off by 0.63 eV (39%) on average. Most of the references rest on desorption peaks with an assumed prefactor, and are uncertain by about 15%. The largest misses, on diamond, are each for one mechanism. RPBE has no dispersion term, so can put a state that dispersion binds, as it does a large adsorbed molecule, far too high. The methods' agreement is therefore also counted without it."], "members": [{"member": "at neighbouring atoms of two dimers in one row (Si–H and Si–H)", "note": "Its own record lists a doubt. In one of its states a bare dimer is flat, and the methods disagree on what that costs.", "r²SCAN+rVV10": 2.25, "HSE06-D3(BJ)": 2.21, "rev-vdW-DF2": 1.99, "RPBE": 2.04}, {"member": "at the two atoms of one dimer (Si–H and Si–H)", "r²SCAN+rVV10": 2.48, "HSE06-D3(BJ)": 2.44, "rev-vdW-DF2": 2.32, "RPBE": 2.33}], "agreement": {"margin": 0.03, "all methods but RPBE": {"on_each_member's_sign": {"agree": 2, "disagree": 0}, "on_each_pair's_order": {"agree": 1, "disagree": 0}}, "all methods": {"on_each_member's_sign": {"agree": 2, "disagree": 0}, "on_each_pair's_order": {"agree": 1, "disagree": 0}}, "HSE06-D3(BJ) against r²SCAN+rVV10": {"on_each_member's_sign": {"agree": 2, "disagree": 0}, "on_each_pair's_order": {"agree": 1, "disagree": 0}, "mean_difference": -0.04, "mean_absolute_difference_as_percent_of_the_mean_size": 1.7, "mean_absolute_difference_in_changes_between_members_as_percent_of_their_mean_size": 0.0}, "rev-vdW-DF2 against r²SCAN+rVV10": {"on_each_member's_sign": {"agree": 2, "disagree": 0}, "on_each_pair's_order": {"agree": 1, "disagree": 0}, "mean_difference": -0.21, "mean_absolute_difference_as_percent_of_the_mean_size": 8.9, "mean_absolute_difference_in_changes_between_members_as_percent_of_their_mean_size": 43.5}, "RPBE against r²SCAN+rVV10": {"on_each_member's_sign": {"agree": 2, "disagree": 0}, "on_each_pair's_order": {"agree": 1, "disagree": 0}, "mean_difference": -0.18, "mean_absolute_difference_as_percent_of_the_mean_size": 7.6, "mean_absolute_difference_in_changes_between_members_as_percent_of_their_mean_size": 26.1}}}, {"quantity": "the largest rise on the whole way from the reactants to the products, any desorption included, in eV", "methods_and_checks": ["Plane-wave PAW DFT on slabs in the DFT code, with no zero-point terms. A learned potential proposed the structures, r²SCAN+rVV10 converged them, and any other method is a single point on those. This sort of step missed our check against measurements. Against 6 measured barriers to the desorption of H₂ from Si, Ge and diamond, and of HCl and HBr from Ge, with zero-point terms added and the lowest of our mechanisms for each, r²SCAN+rVV10 was off by 0.33 eV on average (15% of their mean size), and too high in 4. On the same structures the error was 0.34 eV (15%) in HSE06-D3(BJ), 0.43 eV (19%) in rev-vdW-DF2, 0.49 eV (21%) in RPBE. Of 8 differences over 0.3 eV between those cases, r²SCAN+rVV10 had the right sign in 8, and was off by 0.63 eV (39%) on average. Most of the references rest on desorption peaks with an assumed prefactor, and are uncertain by about 15%. The largest misses, on diamond, are each for one mechanism. RPBE has no dispersion term, so can put a state that dispersion binds, as it does a large adsorbed molecule, far too high. The methods' agreement is therefore also counted without it."], "members": [{"member": "at neighbouring atoms of two dimers in one row (Si–H and Si–H)", "note": "Its own record lists a doubt. In one of its states a bare dimer is flat, and the methods disagree on what that costs.", "r²SCAN+rVV10": 2.25, "HSE06-D3(BJ)": 2.21, "rev-vdW-DF2": 1.99, "RPBE": 2.04}, {"member": "at the two atoms of one dimer (Si–H and Si–H)", "r²SCAN+rVV10": 2.48, "HSE06-D3(BJ)": 2.44, "rev-vdW-DF2": 2.32, "RPBE": 2.33}], "agreement": {"margin": 0.03, "all methods but RPBE": {"on_each_member's_sign": {"agree": 2, "disagree": 0}, "on_each_pair's_order": {"agree": 1, "disagree": 0}}, "all methods": {"on_each_member's_sign": {"agree": 2, "disagree": 0}, "on_each_pair's_order": {"agree": 1, "disagree": 0}}, "HSE06-D3(BJ) against r²SCAN+rVV10": {"on_each_member's_sign": {"agree": 2, "disagree": 0}, "on_each_pair's_order": {"agree": 1, "disagree": 0}, "mean_difference": -0.04, "mean_absolute_difference_as_percent_of_the_mean_size": 1.7, "mean_absolute_difference_in_changes_between_members_as_percent_of_their_mean_size": 0.0}, "rev-vdW-DF2 against r²SCAN+rVV10": {"on_each_member's_sign": {"agree": 2, "disagree": 0}, "on_each_pair's_order": {"agree": 1, "disagree": 0}, "mean_difference": -0.21, "mean_absolute_difference_as_percent_of_the_mean_size": 8.9, "mean_absolute_difference_in_changes_between_members_as_percent_of_their_mean_size": 43.5}, "RPBE against r²SCAN+rVV10": {"on_each_member's_sign": {"agree": 2, "disagree": 0}, "on_each_pair's_order": {"agree": 1, "disagree": 0}, "mean_difference": -0.18, "mean_absolute_difference_as_percent_of_the_mean_size": 7.6, "mean_absolute_difference_in_changes_between_members_as_percent_of_their_mean_size": 26.1}}}, {"quantity": "the reaction energy, in eV", "methods_and_checks": ["Plane-wave PAW DFT on slabs in the DFT code, with no zero-point terms. A learned potential proposed the structures, r²SCAN+rVV10 converged them, and any other method is a single point on those. This sort of step missed our check against measurements. Against 6 measured barriers to the desorption of H₂ from Si, Ge and diamond, and of HCl and HBr from Ge, with zero-point terms added and the lowest of our mechanisms for each, r²SCAN+rVV10 was off by 0.33 eV on average (15% of their mean size), and too high in 4. On the same structures the error was 0.34 eV (15%) in HSE06-D3(BJ), 0.43 eV (19%) in rev-vdW-DF2, 0.49 eV (21%) in RPBE. Of 8 differences over 0.3 eV between those cases, r²SCAN+rVV10 had the right sign in 8, and was off by 0.63 eV (39%) on average. Most of the references rest on desorption peaks with an assumed prefactor, and are uncertain by about 15%. The largest misses, on diamond, are each for one mechanism. RPBE has no dispersion term, so can put a state that dispersion binds, as it does a large adsorbed molecule, far too high. The methods' agreement is therefore also counted without it."], "members": [{"member": "at neighbouring atoms of two dimers in one row (Si–H and Si–H)", "note": "Its own record lists a doubt. In one of its states a bare dimer is flat, and the methods disagree on what that costs.", "r²SCAN+rVV10": 1.98, "HSE06-D3(BJ)": 1.87, "rev-vdW-DF2": 1.51, "RPBE": 1.37}, {"member": "at the two atoms of one dimer (Si–H and Si–H)", "r²SCAN+rVV10": 2.08, "HSE06-D3(BJ)": 2.02, "rev-vdW-DF2": 1.8, "RPBE": 1.65}], "agreement": {"margin": 0.03, "all methods but RPBE": {"on_each_member's_sign": {"agree": 2, "disagree": 0}, "on_each_pair's_order": {"agree": 1, "disagree": 0}}, "all methods": {"on_each_member's_sign": {"agree": 2, "disagree": 0}, "on_each_pair's_order": {"agree": 1, "disagree": 0}}, "HSE06-D3(BJ) against r²SCAN+rVV10": {"on_each_member's_sign": {"agree": 2, "disagree": 0}, "on_each_pair's_order": {"agree": 1, "disagree": 0}, "mean_difference": -0.085, "mean_absolute_difference_as_percent_of_the_mean_size": 4.2, "mean_absolute_difference_in_changes_between_members_as_percent_of_their_mean_size": 50.0}, "rev-vdW-DF2 against r²SCAN+rVV10": {"on_each_member's_sign": {"agree": 2, "disagree": 0}, "on_each_pair's_order": {"agree": 1, "disagree": 0}, "mean_difference": -0.375, "mean_absolute_difference_as_percent_of_the_mean_size": 18.5, "mean_absolute_difference_in_changes_between_members_as_percent_of_their_mean_size": 190.0}, "RPBE against r²SCAN+rVV10": {"on_each_member's_sign": {"agree": 2, "disagree": 0}, "on_each_pair's_order": {"agree": 1, "disagree": 0}, "mean_difference": -0.52, "mean_absolute_difference_as_percent_of_the_mean_size": 25.6, "mean_absolute_difference_in_changes_between_members_as_percent_of_their_mean_size": 180.0}}}]}